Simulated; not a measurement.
{"formula": "ThSi2", "space_group": "P6/mmm", "property": "Bader charges", "method": {"name": "r²SCAN, with Bader's analysis of the density", "program": "our DFT code", "known_error": "In our tests on over 100 crystals, our DFT code's and VASP's mean charges of an element differed by 0.01 e in the median, and by about 0.3 e at most, in perchlorates, where our DFT code's match a calculation with all the electrons."}, "notes": ["A Bader charge is not an oxidation state: in a salt it's usually smaller, and in an alloy it also counts how the atoms share the space.", "Our own script averages the atoms' charges, and gives any maximum of the density on a bond between two like atoms of a non-metal or metalloid to those atoms.", "Electrons between the atoms, as in an electride, count as an atom's unless the density has a maximum there.", "The values leave out spin–orbit coupling."], "caution": "The crystal's structure or ground state is in some doubt; see the notes after the results.", "values": {"mean_charges_e": {"Th": 1.66, "Si": -0.83}, "mean_basin_volumes_Å3": {"Th": 22.5, "Si": 19.4}}, "structure": {"cell": {"a": 4.113, "c": 4.182}, "sites": [["Th", "1a", 0, 0, 0], ["Si", "2d", "1/3", "2/3", 0.5]], "relaxed_in": "r²SCAN", "starting_structure": "a measured one from the Crystallography Open Database"}, "ground_state": {"method": "r²SCAN", "program": "our DFT code", "energy_above_hull_meV_per_atom": 0, "magnetic_order": "none"}, "notes_on_the_results": {"notes": ["The remaining notes are on the crystal's structure and ground state.", "Only estimates put some other structures of this formula higher, so one may still be lower. They rest partly on a stored DFT result in VASP's r²SCAN, shifted by a fit to the scale of our DFT code's r²SCAN, and partly on a structure that a learned potential relaxed, and DFT didn't."]}, "run_times": {"this_property": ["Our DFT code, r²SCAN single point with Bader charges (3 atoms, 16×16×16 k-mesh): 9 s on 4 vCPUs (AMD EPYC)."]}}